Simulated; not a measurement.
{"formula": "MnPO4", "space_group": "Pnma", "property": "lattice thermal conductivity", "of": {"temperature_K": 300}, "method": {"name": "harmonic phonons by finite displacements in r²SCAN+U", "program": "Our DFT code for the forces and phonopy 4.13 for the interpolation, with our own scripts for the force constants and sums", "known_error": "In our tests of r²SCAN, 11 of 136 crystals with a measured structure had an imaginary mode, and in 7 crystals whose lowest mode was at 20i to 73i cm⁻¹, VASP's lay within 9 cm⁻¹ of it."}, "notes": ["Wavevectors q are in the reciprocal axes of the conventional cell.", "The remaining notes are on the crystal's structure and ground state.", "In our tests on oxides, the gap in r²SCAN with a U missed measured ones by 0.5 eV on average, and was about as often too wide as too narrow.", "r²SCAN+U can choose the wrong magnetic order, or give one to a crystal that really has none."], "values": {"conductivity_W_per_m_K": null}, "structure": {"cell": {"a": 9.681, "b": 5.941, "c": 4.812}, "sites": [["Mn", "4c", 0.2133, 0.25, 0.0839], ["P", "4c", 0.4023, 0.25, 0.6013], ["O", "4c", 0.0583, 0.25, 0.8505], ["O", "4c", 0.3773, 0.25, 0.2874], ["O", "8d", 0.1673, 0.5476, 0.2478]], "relaxed_in": "r²SCAN+U (U = 1.7 eV on Mn)", "starting_structure": "a calculated one from the Open Quantum Materials Database"}, "ground_state": {"method": "r²SCAN+U", "program": "our DFT code", "energy_above_hull_meV_per_atom": 16, "magnetic_order": "antiferromagnetic"}, "notes_on_the_results": {"notes": ["No conductivity was calculated, since the Boltzmann equation needs every phonon to be real.", "There are imaginary modes at 1 of the 8 wavevectors that were calculated. The lowest calculated mode is 16i cm⁻¹ at q = (1/2, 0, 0). It has 60% of its kinetic energy on O, 20% on Mn and 19% on P, and moves the atoms mostly along b. O moves furthest. So the crystal would probably distort at 0 K, unless zero-point motion prevents it. Heat can make such a structure stable, which harmonic phonons can't show.", "The remaining notes are on the crystal's structure and ground state.", "The crystal lies 16 meV per atom above another structure of this formula, one built by analogy with a form of MnAsO₄, in space group P2_1/c."]}, "run_times": {"this_property": ["Our DFT code, r²SCAN+U single point, 92 runs (spin-polarised): from 26 s (24 atoms, 96 k-points) to 2.0 min (48 atoms, 48 k-points) on 16 vCPUs (AMD EPYC), summing to 1.7 h.", "Our DFT code, PBEsol+U single point, 4 runs (24 atoms, spin-polarised): from 13 s (16 k-points, light settings) to 55 s (36 k-points) on 4 vCPUs, summing to 2.0 min.", "Our DFT code, PBEsol+U single point (24 atoms, 144 k-points, spin-polarised): 15 s on 16 vCPUs (AMD EPYC).", "Our DFT code, PBEsol+U search for the lowest filling of the orbitals, 2 runs (24 atoms, 12 k-points, spin-polarised, light settings): 16 to 35 s each on 4 vCPUs.", "Our DFT code, PBEsol+U relaxation (24 atoms, 36 k-points, spin-polarised, 7 steps): 16 s on 16 vCPUs (AMD EPYC).", "Our DFT code, PBEsol+U single point with band energies, 2 runs (24 atoms, 144 k-points, spin-polarised): 15 s (bands at 8 k-points) and 28 s (bands at 72 k-points) on 16 vCPUs (AMD EPYC).", "Our DFT code, PBEsol+U DFPT permittivity and Born charges with their ground state (24 atoms, 80 k-points, 320-point k-mesh for the field's response in a reduced basis, spin-polarised): 6.0 min on 16 vCPUs (AMD EPYC).", "phonopy, phonon spectrum and thermal properties from given force constants (24 atoms): 11 s on 4 vCPUs (Intel Xeon).", "phonopy, phonon density of states from given force constants (24 atoms): 2 s on 4 vCPUs (Intel Xeon).", "Together these used 30 vCPU-hours."]}}